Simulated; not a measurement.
{"formula": "CoNiGa3", "space_group": "P2/m", "property": "electric field gradients and quadrupole couplings", "method": {"name": "r²SCAN", "program": "our DFT code", "known_error": "In our tests on 74 crystals, none a known magnet or with a U, 83 quadrupole couplings lay typically 10% from the measured ones, but small ones can be far off, and in four salts with nearly degenerate d orbitals Fe's Mössbauer splittings were mostly 1.6 to 3 times too large."}, "notes": ["The gradients are for atoms at rest. Vzz is the tensor's principal value of largest size. A coupling is the size of eQVzz/h, for the isotope's tabulated quadrupole moment Q (Stone, IAEA, INDC(NDS)-0833, 2021). A site's number counts its element's sites in the structure's order.", "The gradient at Ni is less sure than the known error says. In our repeats of gradients over 0.3 × 10²¹ V/m² that passed our other checks, our DFT code's and VASP's sizes differed by over a quarter at 17 of 48 sites of Ni and 12 of 44 of Ir, against 4% of all others.", "The gradients are those of the magnetic state, whose order, uneven filling of the orbitals or slight distortion can give a site a gradient or an asymmetry that the structure's symmetry forbids. Where it makes a site's atoms differ, the largest is given. An NQR line leaves out the hyperfine field of that order, which would split it.", "The remaining notes are on the crystal's structure and ground state.", "r²SCAN puts the magnetic metals Cr, Fe and Co too low in energy beside many of their compounds, so one that has been made can seem unstable, most of all where that element is among its competing phases."], "caution": "Some of these results are doubtful; see the notes after them.", "structure": {"cell": {"a": 6.566, "b": 2.676, "c": 8.164, "beta": 107.04}, "sites": [["Co", "2m", 0.1699, 0, 0.1724], ["Ni", "2m", 0.1959, 0, 0.6793], ["Ga", "2n", 0.1594, 0.5, 0.418], ["Ga", "2n", 0.1666, 0.5, 0.921], ["Ga", "2n", 0.4864, 0.5, 0.2438]], "relaxed_in": "r²SCAN", "starting_structure": "a calculated one from the Alexandria database"}, "values": {"sites": {"Co": {"Vzz_1e21_V_per_m2": -1.42, "asymmetry": 0.86, "isotope": "59Co", "quadrupole_coupling_size_MHz": 14.4, "highest_NQR_line_MHz": 2.85}, "Ni": {"Vzz_1e21_V_per_m2": -2.14, "asymmetry": 0.37, "isotope": "61Ni", "quadrupole_coupling_size_MHz": 8.37, "highest_NQR_line_MHz": 4.28}, "Ga1": {"Vzz_1e21_V_per_m2": 8.99, "asymmetry": 0.72, "Vzz_axis": "at 87° to its shortest bond (to Co)", "isotope": "69Ga", "quadrupole_coupling_size_MHz": 37.2, "highest_NQR_line_MHz": 20.1}, "Ga2": {"Vzz_1e21_V_per_m2": 6.32, "asymmetry": 0.62, "Vzz_axis": "at 86° to its shortest bond (to Ni)", "isotope": "69Ga", "quadrupole_coupling_size_MHz": 26.1, "highest_NQR_line_MHz": 13.9}, "Ga3": {"Vzz_1e21_V_per_m2": 16.0, "asymmetry": 0.48, "Vzz_axis": "along c", "isotope": "69Ga", "quadrupole_coupling_size_MHz": 66.3, "highest_NQR_line_MHz": 34.4}}}, "ground_state": {"method": "r²SCAN", "program": "our DFT code", "energy_above_hull_meV_per_atom": 51, "magnetic_order": "ferromagnetic", "kind_of_order_is_decided_in_this_method": false}, "notes_on_the_results": {"notes": ["By Löwdin's projections, Ga1's p orbital along the axis of Vzz holds 0.67 electrons, and the two across it 0.82 each on average; Ga2's p orbital along the axis of Vzz holds 0.69 electrons, and the two across it 0.81 each on average; Ga3's p orbital along the axis of Vzz holds 0.52 electrons, and the two across it 0.82 each on average. These counts move charge from anions to cations, so they compare only between sites with like neighbours, and to about 0.03 electron. In our tests such counts followed large changes of a gradient, but not always those of about 10%.", "At Co and Ni, a coarser mesh of k-points may change the gradient by up to a quarter, or by 0.04 × 10²¹ V/m² where it is small.", "Where the asymmetry is near 1, Vzz's sign and axis say little.", "The remaining notes are on the crystal's structure and ground state.", "Another structure of this formula, one from Alexandria in space group Imma, lies 17 meV per atom below the crystal.", "The magnetic order is undecided, since the lowest states are too close to rank with confidence. DFT often gives a metal weak moments that the real one lacks, so this one's may not be real."]}, "run_times": {"this_property": ["Our DFT code, r²SCAN single point with electric field gradients, 2 runs (10 atoms, spin-polarised): 2.7 min (1,320 k-points) and 4.2 min (2,926 k-points) on 16 vCPUs (AMD EPYC).", "Our DFT code, r²SCAN single point (10 atoms, 672 k-points, spin-polarised): 84 s on 16 vCPUs (AMD EPYC).", "Together these used 2.2 vCPU-hours."]}}